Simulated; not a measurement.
{"formula": "LuCuO2", "space_group": "P6_3/mmc", "property": "surface energy and band edges", "of": {"face": "(1 1 -2 0)", "termination": "LuCuO2, with LuCuO2 at 1.71 Å beneath it as cut"}, "method": {"name": "r²SCAN on a slab, with HSE06 for the band edges that are marked so", "program": "our DFT code", "known_error": "In our tests on ten faces, ionisation energies were on average 0.4 eV off in HSE06 and 0.8 in r²SCAN, and up to 1.1 and 1.7 too low (MgO), and seven faces' affinities 0.3 and 0.4 eV off on average, and up to 0.9 and 1.2; the surface energy is untested."}, "notes": ["The band edges are the crystal's own, and leave out the face's states in the gap.", "The cut breaks 11.8 Lu–O (2.23 Å) bonds per nm², for the two new faces together.", "The slab is bare and stoichiometric. A learned potential (PET-OMat) chose its cut and starting positions, from which r²SCAN relaxed it, with its middle held. A reconstruction may have been missed.", "The remaining notes are on the crystal's structure and ground state.", "r²SCAN binds monovalent Cu in oxides too weakly against divalent Cu and the metal, by about 0.1 eV for each Cu atom in our test against measurement. So it makes Cu₂O unstable against CuO and Cu, though the real one is stable.", "r²SCAN puts Cu's and Ag's filled d levels too high, so such a compound's gap is typically 0.8 to 1.5 eV too narrow, and can close."], "values": {"surface_energy_J_per_m2": 1.21, "ionisation_energy_eV": 4.34, "electron_affinity_eV": 1.58, "ionisation_energy_hse06_eV": 4.94, "electron_affinity_hse06_eV": 1.03, "gap_at_face_eV": 2.19, "filled_surface_states_above_valence_top_eV": 0.33, "empty_surface_states_below_conduction_bottom_eV": 0.24, "tensile_surface_stress_averaged_over_directions_N_per_m": -0.2, "outer_atoms_move_out_from_slab_middle_A": {"Cu": -0.15, "O": -0.09, "Lu": -0.19}}, "structure": {"cell": {"a": 3.427, "c": 11.379}, "sites": [["Lu", "2a", 0, 0, 0], ["Cu", "2c", "1/3", "2/3", 0.25], ["O", "4f", "1/3", "2/3", 0.0905]], "relaxed_in": "r²SCAN", "starting_structure": "a calculated one from the Alexandria database", "slab": {"atoms": 72, "thickness_A": 15.4, "surface_cell": {"a": 5.94, "b": 11.38, "gamma": 90.0}}}, "ground_state": {"method": "r²SCAN", "program": "our DFT code", "energy_above_hull_meV_per_atom": 31, "magnetic_order": "none"}, "notes_on_the_results": {"notes": ["The remaining notes are on the crystal's structure and ground state.", "An estimate puts this formula's other structure higher. It rests on a stored DFT result in VASP's r²SCAN, shifted by a fit to the scale of our DFT code's r²SCAN. Only the shift depends on a structure that a learned potential relaxed."]}, "run_times": {"this_property": ["The learned potential PET-OMat, first guess at the structure, which DFT may not use (8 atoms): 9 s on 4 vCPUs (Intel Xeon).", "The learned potential PET-OMat, screening and relaxations of candidate slabs, 3 runs (at most 128 atoms): from 76 s (1 face) to 14 min (13 faces) on 16 vCPUs (AMD EPYC), summing to 17 min.", "Our DFT code, r²SCAN relaxation in a fixed cell, 6 runs (cell with vacuum): from 20 s (32 atoms, 10 k-points, 5 steps) to 78 s (96 atoms, 6 k-points, 5 steps) on 16 vCPUs (AMD EPYC), summing to 3.8 min.", "Our DFT code, r²SCAN single point, 7 runs: from 11 s (8 atoms, 108 k-points) to 66 s (48 atoms, 8 k-points, cell with vacuum) on 4 vCPUs (AMD EPYC), summing to 4.2 min.", "Our DFT code, r²SCAN single point, 5 runs (cell with vacuum): from 23 s (64 atoms, 4 k-points) to 59 s (96 atoms, 6 k-points) on 16 vCPUs (AMD EPYC), summing to 2.8 min.", "Our DFT code, r²SCAN single point with band energies, 3 runs (cell with vacuum): from 60 s (48 atoms, 12 k-points, bands at 23 k-points) to 2.5 min (96 atoms, 6 k-points, bands at 17 k-points) on 16 vCPUs (AMD EPYC), summing to 4.6 min.", "Our DFT code, r²SCAN single point with band energies, 2 runs (8 atoms, bands at 1 k-point): 5 s (98 k-points) and 5 s (72 k-points) on 4 vCPUs (AMD EPYC).", "Our DFT code, HSE06 single point with band energies (8 atoms, 98 k-points, bands at 3 k-points): 19 s on 16 vCPUs (AMD EPYC).", "Our DFT code, HSE06 single point, 3 runs (cell with vacuum): from 93 s (32 atoms, 8 k-points) to 2.9 min (64 atoms, 4 k-points) on 16 vCPUs (AMD EPYC), summing to 6.7 min.", "Together these used 9.6 vCPU-hours.", "These runs were for 3 cuts of its faces together."]}}